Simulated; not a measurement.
{"film": "amorphous SiO₂ of ordinary density, built by bond switching", "guest": "Cu", "charge": "+1", "method": "Plane-wave PAW DFT in our DFT code, at Γ, in fixed periodic cells with one added atom of the guest. Many starts were proposed by a learned potential, and r²SCAN found every structure here, with a cutoff of 330 eV, coarse grids and a held total spin. Energies are single points at those structures, with a free spin and the program's search for lower electronic states, in r²SCAN, r²SCAN+rVV10 and PBEsol at 570 eV, and in HSE06 and DD-PBE0 at 510 eV. (The cutoffs are smooth, and the program's warnings quote their upper ends, 10% higher.) Another method may prefer another site, spin or path than r²SCAN's. DD-PBE0 is PBE0 with 1/ε∞ of exact exchange, here 0.47. A full shell with a wide gap was tested for a magnetic state only in r²SCAN. There is no spin–orbit coupling, and no thermal or zero-point term. A cell's highest filled and lowest empty Kohn–Sham levels are given where they lie at the guest, shifted for its images, which can put them outside the gap.", "cells": "The film is modelled by 5 periodic cells, with no surface, which were chosen from 12 for a low energy and a wide gap. Each was built from chosen groups, with no dangling bond, by Wooten, Winer and Weaire's bond switching on our own rough springs, at a chosen 2.2 g/cm³, so its chemistry is assumed, and a deposited film has more defects. The learned potential PET-MAD-S 1.6 then relaxed each, with or without a brief anneal, and kept whichever of 50 or more local disturbances lowered it, and r²SCAN+rVV10 relaxed it to zero stress. This record uses 2 of them.", "check_against_measurements": "This film and charge haven't been checked. In the method's main check, which it missed, singly charged ions' barriers in SiO₂ and As₂Se₃ were about a quarter too low. Six looser comparisons were from 56% too low to 31% too high, and four disputed or doubtful measurements were missed by factors of 2 to 9.", "known_errors": "Cells' barriers scatter by a median 21% of their mean. A missed chain leaves a barrier too high, and a missed site too low. Searched twice as hard from another seed, 11 barriers under 2.8 eV moved by a mean of 7% (37% at worst). Higher ones are usually too high: 11 moved by a mean of 12% (39% at worst), mostly downwards. The RPA, at r²SCAN's structures, differed from 113 full shells' barriers by a mean of 4%, and VASP's r²SCAN from 14 barriers by 1%. In cells four times as large, 9 barriers at charge +1 moved by a mean of 1.4%, and 3 other saddles weren't found again. Real films have rarer and deeper traps, and other defects, than a few small cells do.", "film_alone": {"atoms_in_a_cell": {"Si": 36, "O": 72}, "density_g_per_cm3": 2.27, "r²SCAN_permittivity_at_Γ_as_a_median_of_three_cells": {"static": 3.81, "optical": 2.13}, "gap_at_Γ_eV": {"r²SCAN": 6.45, "r²SCAN+rVV10": 6.32, "PBEsol": 5.72, "HSE06": 7.55, "DD-PBE0": 10.63}}, "definitions": "A cell's barrier is the highest top on the lowest chain of hops found that takes the guest from its lowest site to a site at least 10 Å away, and counts from the lowest site. The search, in r²SCAN, pulled the guest from the low sites in many directions, ran elastic bands between some of them, converged the saddles that mattered, and relaxed to both sides of each. The other methods were run only at the first site and r²SCAN's one or two highest tops, so they can miss their own highest. It's that atom's own barrier, with no field and no other defect. The charge is the whole cell's, and the barrier has no correction for its images. The film's strain energy is that of its atoms as they stand, with the guest taken away, over the untouched film. Its lasting change compares the last site with the first, each emptied and relaxed. Two of the film's atoms count as bonded up to 0.33 Å over their covalent radii's sum, unless both are Si, Ge, B or P and they share two or more N, O or C neighbours. A bond is listed as broken or made only if their distance also changes by over 0.5 Å, and a metal's contacts with metals, Si or Ge aren't listed.", "this_charge's_mean_energy_over_the_stablest_at_mid-gap_eV": {"r²SCAN": 0.0, "HSE06": 0.0}, "mean_barrier_eV": {"r²SCAN": 0.74, "r²SCAN+rVV10": 0.74, "PBEsol": 0.74, "HSE06": 0.74, "DD-PBE0": 0.74}, "methods_spread_percent_of_r²SCAN's": 0, "methods_agree_on_the_cells'_order": true, "rates": {"about": "log₁₀ of the rate a second of such a move, from each method's mean barrier, with an assumed prefactor of 10¹³ a second, no field, and the film and the charge unchanged. An error of 0.2 eV is 1.5 powers of ten at 400 °C.", "100 °C": {"r²SCAN": 3.0, "r²SCAN+rVV10": 3.0, "PBEsol": 3.0, "HSE06": 3.0, "DD-PBE0": 3.0, "r²SCAN's_slowest_and_fastest_cells": [2.8, 3.3]}, "400 °C": {"r²SCAN": 7.5, "r²SCAN+rVV10": 7.5, "PBEsol": 7.5, "HSE06": 7.5, "DD-PBE0": 7.5, "r²SCAN's_slowest_and_fastest_cells": [7.3, 7.6]}}, "by_cell": {"cell 1": {"search": "241 pulls and 17 bands met 69 sites and 18 converged saddles, in 5,776 force calls, of which the last 3,666 gained little or nothing.", "barrier_eV": {"r²SCAN": 0.76, "r²SCAN+rVV10": 0.77, "PBEsol": 0.79, "HSE06": 0.76, "DD-PBE0": 0.8, "RPA on r²SCAN's orbitals, at Γ only, with a screening cutoff of 400 eV": 0.81}, "r²SCAN": {"lowest_site": {"film's_bonds_changed": "none", "neighbours_Å": "O 1.92, O 1.93, O 2.22", "guest's_Bader_charge_e": 0.75, "cell's_moment_μB": 0, "highest_filled_level": {"over_the_film's_valence_edge_eV": 1.49, "share_on_the_guest": 0.88}, "film's_strain_energy_eV": 0.52, "atoms_within_3.6_Å_of_the_guest_xyz": "O 0.52 -0.41 -1.81; O 0.10 1.54 1.16; O -1.94 -0.70 0.82; O -0.49 -2.59 -0.93; Si -2.89 0.45 0.12; Si 0.13 -1.96 -2.25; Si 0.70 0.94 -2.77; O -2.62 0.46 -1.46; Si 1.58 1.93 1.79; Si -1.14 2.68 1.07; O -2.48 1.88 0.73; O -0.65 1.83 -2.59; O 2.78 1.55 0.80; O 1.91 1.83 -2.21; Si -2.40 -2.22 1.24; O -1.02 -3.04 1.49; Si -0.06 -3.54 0.30"}, "highest_top": {"distance_from_the_lowest_site_Å": 8.4, "film's_bonds_changed_since_then": "none", "neighbours_Å": "O 2.02, O 2.13", "guest's_Bader_charge_e": 0.78, "cell's_moment_μB": 0, "highest_filled_level": {"over_the_film's_valence_edge_eV": 0.98, "share_on_the_guest": 0.91}, "lowest_empty_level": {"over_the_film's_valence_edge_eV": 3.93, "share_on_the_guest": 0.57}, "film's_strain_energy_eV": 0.47, "atoms_within_3.6_Å_of_the_guest_xyz": "O 0.61 -0.16 -1.92; O 1.50 -0.75 1.30; O -2.38 -1.08 0.85; Si 1.20 -2.32 0.88; O -0.35 -2.56 1.14; O 1.49 -2.35 -0.71; Si 1.81 -1.33 -1.93; Si -0.21 0.75 -3.10; O -1.78 0.73 -2.76; Si 2.92 -0.01 1.74; O 3.12 1.18 0.69; O 0.31 3.41 -0.49; Si -1.88 -2.44 1.62"}, "hops": [{"top_eV": 0.37, "neighbours_at_the_top_Å": "O 1.91, O 2.05, O 2.23", "next_site_eV": 0.0, "neighbours_there_Å": "O 2.03, O 2.06, O 2.31", "guest_moves_Å": 2.7, "film's_largest_move_Å": 0.3}, {"top_eV": 0.73, "neighbours_at_the_top_Å": "O 1.97, O 1.99, O 2.38, O 2.52, O 2.53", "next_site_eV": 0.17, "neighbours_there_Å": "O 1.96, O 2.00", "guest_moves_Å": 4.8, "film's_largest_move_Å": 0.4, "lesser_sites_passed": 2}, {"top_eV": 0.76, "neighbours_at_the_top_Å": "O 2.02, O 2.13", "next_site_eV": 0.63, "neighbours_there_Å": "O 1.94, O 1.97", "guest_moves_Å": 3.7, "film's_largest_move_Å": 0.4, "lesser_sites_passed": 1}], "film's_bonds_changed_at_the_end": "none", "lasting_change_in_the_film_eV": 0.0}}, "cell 2": {"search": "234 pulls and 16 bands met 53 sites and 26 converged saddles, in 6,395 force calls, of which the last 3,917 gained little or nothing.", "barrier_eV": {"r²SCAN": 0.72, "r²SCAN+rVV10": 0.7, "PBEsol": 0.7, "HSE06": 0.72, "DD-PBE0": 0.69}, "r²SCAN": {"lowest_site": {"film's_bonds_changed": "none", "neighbours_Å": "O 1.93, O 1.94", "guest's_Bader_charge_e": 0.75, "cell's_moment_μB": 0, "highest_filled_level": {"over_the_film's_valence_edge_eV": 1.05, "share_on_the_guest": 0.88}, "film's_strain_energy_eV": 0.56, "atoms_within_3.6_Å_of_the_guest_xyz": "O -0.33 0.92 1.67; O 0.65 -0.85 -1.61; O 2.60 -0.45 0.00; O -2.56 0.19 0.89; Si 2.27 -0.47 -1.59; Si -1.85 0.50 2.28; Si 0.91 1.44 2.63; Si -0.17 -1.15 -3.04; O 2.02 0.30 2.61; O -2.80 -1.46 -1.13; O 2.32 0.92 -2.40; O -1.08 0.14 -3.32"}, "highest_top": {"distance_from_the_lowest_site_Å": 10.5, "film's_bonds_changed_since_then": "none", "neighbours_Å": "O 2.10, O 2.27, O 2.45, O 2.47, O 2.50, Si 2.68", "guest's_Bader_charge_e": 0.76, "cell's_moment_μB": 0, "highest_filled_level": {"over_the_film's_valence_edge_eV": 1.49, "share_on_the_guest": 0.9}, "lowest_empty_level": {"over_the_film's_valence_edge_eV": 4.74, "share_on_the_guest": 0.36}, "film's_strain_energy_eV": 0.5, "atoms_within_3.6_Å_of_the_guest_xyz": "O -0.36 1.21 1.68; O 0.58 1.89 -1.12; O 0.77 -2.06 -1.10; O -1.74 -1.62 -0.68; O -1.62 0.73 -1.75; O -0.25 -2.31 1.28; Si -0.53 -2.61 -0.28; O 2.10 1.56 0.91; Si 1.19 1.35 2.24; Si -0.87 2.16 -1.84; Si -2.64 -0.49 -1.43; Si 2.07 2.29 -0.54; Si -1.89 1.61 2.19; O 1.67 0.00 3.00; O -2.61 0.18 2.27"}, "hops": [{"top_eV": 0.41, "neighbours_at_the_top_Å": "O 2.17, O 2.36, O 2.36, O 2.39, O 2.49", "next_site_eV": 0.08, "neighbours_there_Å": "O 1.96, O 2.02, O 2.10", "guest_moves_Å": 3.6, "film's_largest_move_Å": 0.3, "lesser_sites_passed": 1}, {"top_eV": 0.59, "neighbours_at_the_top_Å": "O 1.94, O 2.01, O 2.25, O 2.42", "next_site_eV": 0.32, "neighbours_there_Å": "O 1.86, O 1.92, O 2.24", "guest_moves_Å": 3.8, "film's_largest_move_Å": 0.2, "lesser_sites_passed": 2}, {"top_eV": 0.6, "neighbours_at_the_top_Å": "O 1.89, O 1.93, O 2.46", "next_site_eV": 0.11, "neighbours_there_Å": "O 1.94, O 1.95", "guest_moves_Å": 3.9, "film's_largest_move_Å": 0.4, "lesser_sites_passed": 2}, {"top_eV": 0.29, "neighbours_at_the_top_Å": "O 1.97, O 2.15, O 2.26", "next_site_eV": 0.17, "neighbours_there_Å": "O 1.92, O 1.94", "guest_moves_Å": 2.2, "film's_largest_move_Å": 0.3, "lesser_sites_passed": 1}, {"top_eV": 0.45, "neighbours_at_the_top_Å": "O 2.05, O 2.10, O 2.33, O 2.37, O 2.54", "next_site_eV": 0.13, "neighbours_there_Å": "O 1.86, O 1.90, O 2.50", "guest_moves_Å": 4.1, "film's_largest_move_Å": 0.2, "lesser_sites_passed": 2}, {"top_eV": 0.72, "neighbours_at_the_top_Å": "O 2.10, O 2.27, O 2.45, O 2.47, O 2.50, Si 2.68", "next_site_eV": 0.34, "neighbours_there_Å": "O 1.92, O 1.93", "guest_moves_Å": 3.8, "film's_largest_move_Å": 0.2}], "film's_bonds_changed_at_the_end": "none", "lasting_change_in_the_film_eV": 0.0}}}, "run_times": ["further relaxations at one charge, in r²SCAN at the searches' cutoff, in our DFT code, 2 runs (109 atoms): 51 to 55 s each on one H200.", "a stretch of the search for hops, in r²SCAN at the searches' cutoff, in our DFT code, 2 runs (109 atoms): 608 to 614 s each on one H200.", "single points in r²SCAN, with the search for lower states, in our DFT code, 5 runs (108 to 109 atoms): 122 to 522 s each on 8 vCPUs (AMD EPYC, Intel Xeon).", "single points in r²SCAN, then r²SCAN+rVV10, then PBEsol, with the search for lower states, in our DFT code, 6 runs (109 atoms): 114 to 176 s each on 8 vCPUs (AMD EPYC, Intel Xeon).", "single points in HSE06, then DD-PBE0, with the search for lower states, in our DFT code, 6 runs (109 atoms): 13 to 17 s each on one H200.", "relaxations of the film with the guest taken out, in r²SCAN at the searches' cutoff, in our DFT code, 2 runs (108 atoms): 155 to 291 s each on 4 vCPUs (AMD EPYC, Intel Xeon).", "single point with r²SCAN, then the RPA, in our DFT code, 3 runs (109 atoms): 44 to 46 s each on one H200.", "bands that could complete a lower chain, in r²SCAN at the searches' cutoff, in our DFT code (109 atoms): 43 s on one H100."]}